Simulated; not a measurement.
{"formula": "MnHf(AsO4)2", "space_group": "I-4m2", "property": "refractive index and optical absorption", "method": {"name": "r²SCAN+U by independent particles, moved to HSE06's gap, without excitons, local fields, phonons or spin–orbit coupling", "program": "dft", "known_error": "We have no test on magnets, and in our tests on 54 other crystals with direct gaps over 1.2 eV, it missed the refractive index measured below the gap by 3% on average."}, "notes": ["In a magnet one shift for all transitions is crude, and those within an ion's own shell, which colour many such crystals, are missing.", "The onsets share the error of HSE06's gap. We have no test on such salts of divalent manganese, and in our tests on ten ionic halides without moments, to which it gave 4 to 6 eV, HSE06 was 1.1 to 2.6 eV narrower than the measured band gap.", "The remaining notes are on the crystal's structure and ground state.", "In our tests on oxides of divalent Mn or Ni, the gap in r²SCAN with a U was mostly too narrow, by up to 1.8 eV.", "r²SCAN+U can choose the wrong magnetic order, or give one to a crystal that really has none."], "caution": "Some of these results are doubtful; see the notes after them.", "values": {"refractive_index_at_long_wavelengths": 1.89, "electronic_permittivity": 3.59, "refractive_index_at_589_nm": 1.92, "refractive_index_at_589_nm_by_polarisation": {"across c": 1.88, "along c": 2.0}, "birefringence_at_long_wavelengths": 0.11, "birefringence_at_589_nm": 0.114, "abbe_number": 46, "onset_of_direct_absorption_at_1_per_μm_eV": 5.09, "onset_above_band_gap_eV": 0.97, "onset_of_direct_absorption_at_10_per_μm_eV": 6.03, "direct_absorption_at_589_nm_per_μm": 0, "efficiency_of_an_ideal_solar_cell_0.5_μm_thick_by_direct_absorption_percent": 0.0}, "structure": {"cell": {"a": 6.764, "c": 6.135}, "sites": [["Mn", "2a", 0, 0, 0], ["Hf", "2c", 0, 0.5, 0.25], ["As", "2b", 0, 0, 0.5], ["As", "2d", 0, 0.5, 0.75], ["O", "8i", 0.192, 0, 0.6741], ["O", "8i", 0.3174, 0, 0.0615]], "relaxed_in": "r²SCAN+U (U = 1.7 eV on Mn)", "starting_structure": "a calculated one from the Alexandria database"}, "ground_state": {"method": "r²SCAN+U", "program": "dft", "energy_above_hull_meV_per_atom": 6, "magnetic_order": "antiferromagnetic"}, "notes_on_the_results": {"notes": ["Every transition is moved up by 1.08 eV, which makes the least direct gap 4.14 eV, as in HSE06. The band gap in HSE06 is 4.12 eV, and without phonons nothing is absorbed between the two.", "The transition across r²SCAN+U's least direct gap is forbidden or nearly so: its Kane energy 2|p|²/m is under 0.01 eV. The first transition at that point whose mean Kane energy is 1 eV or more lies 1.91 eV higher.", "Direct absorption that is under 1 per μm, but can still matter in a thick piece, begins at the least direct gap of 4.14 eV.", "Some polarisation reaches 1 per μm at 5.00 eV, and at 5.37 eV all of them do, a spread of 0.37 eV. By axis, it is first reached at 5.02 eV across c and 5.37 eV along c.", "Up to 11 eV, the mean ε₂, smoothed, has peaks of 1.2 at 6.2 eV and 4.8 at 8.8 eV.", "The order of its spins splits polarisations that the given structure makes alike, so the spread of the onsets is unsure, and the birefringence may owe something to that order."]}, "run_times": {"this_property": ["HSE06 single point with band energies (24 atoms, 18 k-points, bands at 4 k-points, spin-polarised): 64 s on 16 vCPUs (AMD EPYC).", "r²SCAN+U single point with independent-particle optics, 2 runs (24 atoms, 128 k-points, spin-polarised): 67 s (1 k-point for the optics, 56 empty bands) and 17 min (85 empty bands) on 16 vCPUs (AMD EPYC).", "Together these used 5.1 vCPU-hours."]}}